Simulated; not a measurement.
{"step": "RhH(PF3)3* → RhH(PF3)2* + PF3*", "face": "Rh(111)", "about": "Part of a network of reactions for the thermal atomic layer deposition of Rh on itself. The slab was cut from the crystal at rev-vdW-DF2's lattice (a = 3.811 Å), and is 6.6 Å thick, with its lowest 50% of atoms held. In rev-vdW-DF2's tests of this slab with Cl, CO and an adatom, a finer k-mesh than the energies' moved an energy of adsorption by up to 0.01 eV (0.6%), a wider cell (where the site was the same) by 0.04 eV (2.1%), and more held layers by 0.06 eV (3.0%), where the percentages are of those energies' mean size. The clean slab has no moment in rev-vdW-DF2, but r²SCAN+rVV10 has a magnetic state that is 3 meV an atom lower, which isn't used.", "method": "Plane-wave PAW DFT in our DFT code. rev-vdW-DF2 made the structures and vibrations, from starts that learned potentials proposed, and r²SCAN+rVV10, optB88-vdW and RPBE are single points on those structures. optB88-vdW is close kin to rev-vdW-DF2, so their agreement shows little, and RPBE has no dispersion, so it binds large fragments too weakly. A star marks what is adsorbed. Each fragment is alone in its cell on a clean face, where a film that grows is crowded and rough. Energies are electronic, with no zero-point energy unless they say so. The slab is Rh100, with its lowest 50 atoms held, in a cell of 1.57 nm² by 25 Å, with a dipole correction. Its k-mesh is 2×2 shifted for structures and 3×3 for energies, which are extrapolated from a Gaussian smearing of 0.2 eV. Each energy had a search for lower electronic states. rev-vdW-DF2's also tested for a magnet, and the other methods have spin only where it found one. Wavenumbers are with the slab held still, so by the reduced mass the stretch of a bond to one of its atoms is too low, by up to about half where that atom is much the lighter. Reactants and products are each at their lowest found, and apart, from runs that aren't among those timed here. Atoms count as bonded within 1.22 times the sum of their covalent radii plus 0.1 Å, and hollows of different stacking aren't told apart.", "search": "The learned potential PET-MAD began 18 scans and 40 guesses with the bonds half made, and refined the lowest. Another learned potential climbed from 32 copies of the lowest tops. DFT tried 2 of the lowest paths, and a lower one may exist. Moves between sites and conformers are taken to be faster than the step. One calculator jumped between all these structures, which is the likely cause of any warning on its trajectory's energy.", "known_errors": ["Against 15 barriers of small molecules on Ru, Rh, Ir and NiAl, derived from measurements (three are those of functionals that match molecular beams, one of them RPBE), the mean absolute error was 0.41 eV (46% of the mean size) in rev-vdW-DF2, 0.50 (55%) in r²SCAN+rVV10, 0.35 (39%) in optB88-vdW and 0.16 (18%) in RPBE. On average rev-vdW-DF2 put the 7 from the gas 0.56 eV (77%) too low, the 5 splittings on the surface 0.29 eV (31%) too low and the 3 recombinations 0.28 eV (22%) too high. In rev-vdW-DF2, 29 differences between them of over 0.2 eV (0.87 on average) were 58% off, and 86% had the right sign. So rev-vdW-DF2 missed our pass mark (0.2 eV and 25%, with differences under 50% off and 85% right in sign). RPBE met it. Trends between faces are barely tested. No measured case had a halogen, a precursor or a large ligand, or was on Mo or a silicide.", "In all 26 whole reactions that were checked against tabulated enthalpies (of metal halides, carbonyls and RuO₄), all four methods put the way from the gaseous precursor to the film too far uphill, by a mean 1.6 to 1.9 eV a molecule (47% to 57% of the mean size). Their spread doesn't show this error, and how it's shared among the steps is unknown.", "A random 162 steps were searched again on PET-MAD alone, about three times as hard and from another seed. In rev-vdW-DF2 its top was over 0.1 eV lower (about 14% of a typical barrier) in 24, and that much higher in 11. Only 10 of the lower ones were converged saddles that lead to the products, and those were at most 0.5 eV lower.", "As a test of the program alone, VASP made r²SCAN+rVV10 single points on the same structures for 1099 steps of smaller fragments without spin. Its barriers differed from our DFT code's by a mean 0.004 eV (0.6% of their mean size), and by at most 0.03."], "outcome": "In DFT a rough band between a minimum of the reactants and one of the products showed no saddle above both, so the top is the highest minimum on it.", "top_above_the_reactants_eV": {"rev-vdW-DF2": 0.02, "r²SCAN+rVV10": 0.01, "optB88-vdW": 0.04, "RPBE": 0.02, "range": "0.03 eV, of values near zero (0.03 eV without RPBE)"}, "reaction_energy_eV": {"rev-vdW-DF2": -0.58, "r²SCAN+rVV10": -0.74, "optB88-vdW": -0.6, "RPBE": -0.65, "range": "0.16 eV, 25% of their mean size (0.16 eV without RPBE)", "signs": "agree"}, "rates": {"about": "By transition-state theory, at kT/h over the highest in free energy of the top and the two sides, with no tunnelling, diffusion or count of equivalent paths. Where two fragments meet, a constant is per site, and is to be multiplied by both coverages. The adsorbate's atoms vibrate harmonically on a rigid slab, with imaginary modes and those under 50 cm⁻¹ raised to that, which understates the entropy of what is loosely bound.", "°C": [200, 300, 400], "forward": "In every method its free energy only falls, so it's at the theory's ceiling of kT/h, about 1e13 per s.", "backward": {"rev-vdW-DF2_zero_point_change_to_the_top_eV": -0.05, "rev-vdW-DF2_prefactor_over_the_top_at_300_°C_per_s": "1.4e+13", "log10_rate_constant_per_s": {"rev-vdW-DF2": [6.9, 8.0, 8.8], "r²SCAN+rVV10": [5.3, 6.7, 7.7], "optB88-vdW": [6.8, 7.9, 8.7], "RPBE": [6.3, 7.5, 8.4], "range": [1.6, 1.3, 1.1], "range_without_RPBE": [1.6, 1.3, 1.1]}}}, "in_rev-vdW-DF2": {"apart": {"RhH(PF3)3*": "Rh to 3 Rh; P to 1 Rh; H to 2 Rh", "RhH(PF3)2*": "Rh to 3 Rh; P to 1 Rh; H to 1 Rh", "PF3*": "P to 1 Rh"}, "along_the_path": {"before": {"eV_against_the_top_on_the_structures_mesh": 0.0, "parting_Rh1–P3_Å": 2.27, "bonded": "Rh to 3 Rh; P to 1 Rh; H to 2 Rh"}, "top": {"eV_against_the_top_on_the_structures_mesh": 0.0, "parting_Rh1–P3_Å": 2.27, "bonded": "Rh to 3 Rh; P to 1 Rh; H to 2 Rh"}, "after": {"eV_against_the_top_on_the_structures_mesh": -0.43, "parting_Rh1–P3_Å": 3.43, "bonded": "Rh to 3 Rh; P to 1 Rh; H to 1 Rh"}}, "at_the_top": {"bonds_to_the_slab_Å": {"Rh1–Rh(s)": [2.67, 2.67, 2.73], "P3–Rh(s)": [2.51], "H14–Rh(s)": [1.8, 1.99]}, "own_bonds_Å": {"Rh1–P3": 2.27, "F2–P3": 1.62, "P3–F4": 1.61, "P3–F5": 1.6, "Rh1–P7": 2.21, "F6–P7": 1.57, "P7–F8": 1.58, "P7–F9": 1.58, "Rh1–P11": 2.21, "F10–P11": 1.57, "P11–F12": 1.58, "P11–F13": 1.58, "Rh1–H14": 1.9}, "bader_charge_e": -0.25, "bader_charges_e": {"Rh1": -0.12, "F2": -0.79, "P3": 2.28, "F4": -0.8, "F5": -0.8, "F6": -0.78, "P7": 2.45, "F8": -0.8, "F9": -0.8, "F10": -0.78, "P11": 2.45, "F12": -0.8, "F13": -0.8}, "work_function_eV": {"clean": 5.42, "with_it": 5.62}, "d_band_centre_of_the_bonded_atoms_when_clean_eV": -1.77, "largest_move_of_a_slab_atom_Å": 0.18, "wavenumbers_cm-1": "22 25 32 32 38 39 55 59 65 71 86 121 162 168 176 183 195 201 249 260 271 287 306 337 349 350 358 399 478 482 494 595 700 729 757 797 821 823 829 832 861 1204", "structure_Å": "Rh1 0.00 0.00 2.23; F2 -0.05 2.16 4.26; P3 -0.02 2.23 2.64; F4 -1.24 3.27 2.64; F5 1.24 3.22 2.68; F6 -1.53 -0.59 5.06; P7 -1.71 -0.59 3.50; F8 -3.06 0.23 3.44; F9 -2.30 -2.04 3.35; F10 1.55 -0.53 5.06; P11 1.72 -0.55 3.49; F12 2.32 -2.01 3.36; F13 3.07 0.26 3.41; H14 0.03 -1.54 1.12; Rh(s) -1.40 -0.59 0.04; Rh(s) 1.40 -0.59 0.03; Rh(s) 0.00 1.80 0.17; Rh(s) 0.00 -2.97 0.02"}}, "notes": ["Whatever has over nine atoms other than H is in a wider cell than the rest. Each energy is taken against its own cell's clean slab."], "notes_on_the_results": {"doubts": ["RhH(PF3)2* has a ligand that touches its Rh only by another atom than the usual P, which is 3.41 Å away."]}, "run_times": ["a search for a fragment's poses with the learned potential PET-MAD (114 atoms): 1,736 s on 16 vCPUs (AMD EPYC).", "a search for a step's saddles with the learned potential PET-MAD (114 atoms): 2,070 s on 16 vCPUs (AMD EPYC).", "rev-vdW-DF2 search for a saddle and its ends in our DFT code, with the learned potential PET-MAD choosing the steps (114 atoms): 3,673 s on 16 vCPUs (AMD EPYC).", "rev-vdW-DF2 relaxation of a slab in our DFT code (100 atoms): 59 s on 16 vCPUs (AMD EPYC).", "rev-vdW-DF2 single point on a slab in our DFT code, with a search for lower electronic states, 3 runs (100 to 114 atoms): 37 to 1,338 s each on 16 vCPUs (AMD EPYC).", "r²SCAN+rVV10 single point on a slab in our DFT code, with a search for lower electronic states, 2 runs (100 to 114 atoms): 352 to 499 s each on 16 vCPUs (AMD EPYC).", "optB88-vdW single point on a slab in our DFT code, with a search for lower electronic states, 2 runs (100 to 114 atoms): 75 to 165 s each on 16 vCPUs (AMD EPYC).", "RPBE single point on a slab in our DFT code, with a search for lower electronic states, 2 runs (100 to 114 atoms): 57 to 155 s each on 16 vCPUs (AMD EPYC).", "searches for saddles and their ends with a learned potential, and not DFT (114 atoms): 36 s on one shared H100.", "rev-vdW-DF2 force constants of an adsorbate by finite differences in our DFT code, 3 runs (114 atoms): 1,194 to 1,611 s each on 16 vCPUs (AMD EPYC)."]}